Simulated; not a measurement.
{"formula": "SrV(AsO4)2", "space_group": "C2/m", "property": "orbital make-up of the electronic states", "method": {"name": "r²SCAN+U (U = 1 eV on V), with Löwdin's projections of the states", "program": "our DFT code", "known_error": "In our tests on eleven compounds of Cr to Ni, VASP's U, which acts on other orbitals than our DFT code's, gave the d states 1 to 9 points more of the valence edge, in one made the lowest empty state another band's, and moved the d states' centre up by up to 0.4 eV and the anion's p down by up to 0.6 in the five where those were compared, while another choice of orbitals often changes a share by 10 to 60% of itself."}, "notes": ["Our DFT code projects the states on free atoms' orbitals, made orthogonal by Löwdin's method, and our own script averages over energy, so counts and shares are approximate.", "A shell's centre is the mean energy of the middle 80% of its filled states, over all its element's atoms, and its marks are the means around their 10% and 90% points. Its count includes its share of the bonds, so a formally empty shell has one too.", "What a shell has below the lowest energy that is counted, as in the 2s bands of N, O and F, is left out, so its count can be short.", "Energies are from the valence-band top, and states are counted down to −12 eV, or −17 for As 4s. A shell may have gaps between its marks, so its centre is a mean and needn't be a level. Weight in a distant band can pull a mark far out, and the centre too.", "The U lowers the filled states of the shell that it acts on and raises the empty ones, so these figures depend on its size.", "The shares of the highest filled and the lowest empty state are means over any states that are degenerate with them. Those within 0.3 eV can differ, since a flatter band nearby can outweigh that state.", "The rest of the states lies in shells that aren't named, such as most elements' outer s, or in no orbital, as between the atoms. Most metals' empty p shells aren't projected on, so their neighbours' counts and shares take in part of that weight.", "The empty d shell of Sr is projected on for the shares, and not for the counts.", "The d shell of Sr is wide enough to take in part of the neighbours' states, so its weight in the filled states can be too high.", "The remaining notes are on the crystal's structure and ground state.", "r²SCAN+U can choose the wrong magnetic order, or give one to a crystal that really has none.", "A U can give moments to a compound with one d electron that really has none, as it does the metal SrVO₃, and VO₂, whose ions really pair."], "caution": "The crystal's structure or ground state is in some doubt; see the notes after the results.", "structure": {"cell": {"a": 8.063, "b": 5.452, "c": 7.413, "beta": 94.12}, "sites": [["Sr", "2a", 0, 0, 0], ["V", "2c", 0, 0, 0.5], ["As", "4i", 0.3719, 0, 0.713], ["O", "4i", 0.2291, 0, 0.5327], ["O", "4i", 0.3031, 0, 0.9177], ["O", "8j", -0.0104, 0.2435, 0.6944]], "relaxed_in": "r²SCAN+U (U = 1 eV on V)", "starting_structure": "a calculated one from the Open Quantum Materials Database"}, "values": {"filled_shells": {"V 3d": {"electrons_per_atom": 2.9, "centre_eV": -3.27, "lower_mark_eV": -6.8, "upper_mark_eV": -0.1}, "As 4s": {"electrons_per_atom": 0.5, "centre_eV": -9.14, "lower_mark_eV": -9.5, "upper_mark_eV": -7.3}, "As 4p": {"electrons_per_atom": 1.2, "centre_eV": -5.37, "lower_mark_eV": -6.5, "upper_mark_eV": -2.8}, "O 2p": {"electrons_per_atom": 5.0, "centre_eV": -3.12, "lower_mark_eV": -6.5, "upper_mark_eV": -1.3}}, "shares_within_0.3_eV_of_the_valence_band_top_percent": {"V 3d": 68, "O 2p": 27, "As 4p": 1, "As 4s": 1, "the rest": 3}, "shares_within_0.3_eV_of_the_conduction_band_bottom_percent": {"V 3d": 76, "O 2p": 19, "As 4p": 2, "As 4s": 1, "the rest": 3}, "shares_of_the_highest_filled_state_percent": {"V 3d": 66, "O 2p": 30, "As 4p": 1, "the rest": 2}, "shares_of_the_lowest_empty_state_percent": {"V 3d": 78, "O 2p": 14, "As 4p": 3, "As 4s": 2, "the rest": 3}}, "ground_state": {"method": "r²SCAN+U", "program": "our DFT code", "energy_above_hull_meV_per_atom": 30, "magnetic_order": "antiferromagnetic"}, "notes_on_the_results": {"notes": ["The remaining notes are on the crystal's structure and ground state.", "The electrons with a U may settle in several states, and this is the lowest that a search found in this cell."]}, "run_times": {"this_property": ["Our DFT code, r²SCAN+U single point with density of states, 2 runs (24 atoms, 96 k-points, 672-point k-mesh for the density of states, spin-polarised): 2.2 to 2.6 min each on 16 vCPUs (AMD EPYC).", "Of these, the runs added for the analysis of the shells (methods run: r²SCAN+U) used 35 vCPU-minutes.", "Of these, the runs added for the analysis of the band edges (methods run: r²SCAN+U) used 41 vCPU-minutes.", "A calculation may also rest on runs that weren't added for it."]}}